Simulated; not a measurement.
{"formula": "Y2Pd9In", "space_group": "P4/mmm", "property": "orbital make-up of the electronic states", "method": {"name": "r²SCAN, with Löwdin's projections of the states", "program": "our DFT code", "known_error": "In our tests on 61 crystals, our DFT code and VASP agreed within 0.05 eV on a centre and 1 point on a share nine times in ten, but another choice of orbitals often changes a share by 10 to 60% of itself, and typically moves a centre by 0.1 eV, or by 0.3 for an early metal's d and 0.7 for a metal's p."}, "notes": ["Our DFT code projects the states on free atoms' orbitals, made orthogonal by Löwdin's method, and our own script averages over energy, so counts and shares are approximate.", "A shell's centre is the mean energy of the middle 80% of its filled states, over all its element's atoms, and its marks are the means around their 10% and 90% points. Its count includes its share of the bonds, so a formally empty shell has one too.", "Energies are from the Fermi level, and states are counted down to −12 eV, or −17 for Y 4d, In 5s and In 5p. A shell may have gaps between its marks, so its centre is a mean and needn't be a level. Weight in a distant band can pull a mark far out, and the centre too.", "Densities of states are of both spins, and are converged to about 5%, except beside narrow peaks and in dips. Those at the Fermi level are averaged over about 0.1 eV, so beside a steep edge they take in its tail.", "The rest of the states lies in shells that aren't named, such as most elements' outer s, or in no orbital, as between the atoms. Most metals' empty p shells aren't projected on, so their neighbours' counts and shares take in part of that weight.", "The d shell of Y is wide enough to take in part of the neighbours' states, so its weight in the filled states and at the Fermi level can be too high.", "These states are calculated without spin–orbit coupling, which would split In 5p."], "values": {"filled_shells": {"Y 4d": {"electrons_per_atom": 2.0, "centre_eV": -2.71, "lower_mark_eV": -4.3, "upper_mark_eV": -0.6}, "Pd 4d": {"electrons_per_atom": 9.4, "centre_eV": -2.48, "lower_mark_eV": -4.1, "upper_mark_eV": -0.8}, "In 5s": {"electrons_per_atom": 1.2, "centre_eV": -5.53, "lower_mark_eV": -7.6, "upper_mark_eV": -0.5}, "In 5p": {"electrons_per_atom": 1.8, "centre_eV": -3.68, "lower_mark_eV": -5.2, "upper_mark_eV": -1.3}}, "states_at_the_fermi_level_per_eV_per_atom": 0.43, "mean_states_per_eV_per_atom_in_ranges_from_the_fermi_level": {"−1.5 to 0 eV": 1.22, "−0.3 to 0 eV": 0.82, "0 to 0.3 eV": 0.27, "0 to 1.5 eV": 0.18}, "shares_at_the_fermi_level_percent": {"Pd 4d": 71, "Y 4d": 9, "In 5p": 2, "In 5s": 1, "the rest": 17}, "states_at_the_fermi_level_per_eV_per_atom_of_its_element": {"Y 4d": 0.24, "Pd 4d": 0.4, "In 5s": 0.045, "In 5p": 0.11}}, "structure": {"cell": {"a": 4.077, "c": 12.122}, "sites": [["Y", "2g", 0, 0, 0.3292], ["Pd", "1c", 0.5, 0.5, 0], ["Pd", "2e", 0, 0.5, 0.5], ["Pd", "2h", 0.5, 0.5, 0.3313], ["Pd", "4i", 0, 0.5, 0.1603], ["In", "1a", 0, 0, 0]], "relaxed_in": "r²SCAN", "starting_structure": "a calculated one from the Alexandria database"}, "ground_state": {"method": "r²SCAN", "program": "our DFT code", "energy_above_hull_meV_per_atom": 9, "magnetic_order": "none"}, "notes_on_the_results": {"notes": ["Within 1.5 eV of the Fermi level the density of states, per eV and atom and averaged over about 0.1 eV, is highest (2.34) at the lower end of that range. Within 1.5 eV of the Fermi level it is lowest (0.11) at +1.20 eV."]}, "run_times": {"this_property": ["Our DFT code, r²SCAN single point with density of states (12 atoms, 243 k-points, 1,536-point k-mesh for the density of states): 17 s on 16 vCPUs (AMD EPYC)."]}}